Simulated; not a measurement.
{"formula": "FeNiP", "space_group": "P-62m", "property": "magnetocrystalline anisotropy and orbital moments", "method": {"name": "r²SCAN with spin–orbit coupling, in the projected form, by second variation, summed by tetrahedra, without the spins' canting", "program": "dft", "known_error": "On 20 ferromagnetic metals in our tests, given their measured structures and orders, it had the measured easy direction for 16 and the anisotropy constant within a factor of two for 10, but another order can reverse its sign. r²SCAN has no unique form for spins that can tilt. On 60 random magnets with small cells, in the DFT code but with smearing, older PAW data and coarser k-meshes, the spin–orbit part in its multicollinear form, which we trust less, differed from the projected form's by a median of 21%, and had the other sign for 6."}, "notes": ["The anisotropy is for 0 K, and includes the dipolar energy. We haven't tested the orbital moments against measurements.", "An element's sites are numbered as they come in the structure.", "The remaining notes are on the crystal's structure and ground state.", "A real form can lie above another if it is made at high pressure or temperature. DFT can also misrank two forms, as r²SCAN puts rutile above anatase, and hcp Co above bcc.", "r²SCAN puts the magnetic metals Cr, Fe and Co too low in energy beside many of their compounds, so one that has been made can seem unstable, most of all where that element is among its competing phases.", "r²SCAN can give a metal moments that are too large, or that the real one lacks, and can choose the wrong order."], "caution": "The crystal's structure or ground state is in some doubt; see the notes after the results.", "structure": {"cell": {"a": 5.809, "c": 3.465}, "sites": [["Fe", "3f", 0.4056, 0, 0], ["Ni", "3g", 0.7452, 0, 0.5], ["P", "1a", 0, 0, 0], ["P", "2d", "1/3", "2/3", 0.5]], "relaxed_in": "r²SCAN", "starting_structure": "a calculated one from the Materials Project"}, "values": {"anisotropy_constant_MJ_per_m3": 0.92, "anisotropy_energy_meV_per_magnetic_atom": 0.19, "easy_axis": "c", "hard_axis": "[120]", "direction_is_clear_of_the_k_point_error": true, "orbital_moments_μB": {"spins along c": {"Fe": 0.04}, "spins along a": {"Fe": 0.038}}}, "ground_state": {"method": "r²SCAN", "program": "dft", "energy_above_hull_meV_per_atom": 12, "magnetic_order": "antiferromagnetic"}, "notes_on_the_results": {"notes": ["In the calculated order, spins are opposed in 2/3 of the Fe–Fe pairs at 3.06 Å and in none at 3.46 Å. The real crystal's pattern can be another.", "Spin–orbit coupling is added to the collinear state by second variation. In r²SCAN the spin moments within atomic spheres are Fe ±2.63 and ±2.50; P1 ±0.03 μB.", "The easiest direction is c. Spins along a cost 0.194 meV per magnetic atom more, and along [120], the hardest, 0.266. The barrier between the first two is K = 0.92 MJ/m³, to within about 0.02 from the k-points and how they are summed. The order has less symmetry than the crystal, and this is for the domain whose spins are reversed by the shortest step along [110] and kept by that along a.", "In meV per magnetic atom, the energy along a less that along c is made of +0.165 from spin–orbit coupling in second variation with smearing, +0.008 from removing the smearing and +0.021 from the dipolar fields between the atoms (without a sample's shape). Half the change in each element's spin–orbit energy is Fe +0.121, Ni +0.059, P −0.012. That splits what two elements cause together equally between them, and would add up to the first part if second order were exact.", "Orbital moments are means over a site's atoms, projected on orthogonalised (Löwdin) atomic orbitals, in second variation, and positive where parallel to the atom's spin.", "The dipolar part is summed over the spin density of the run without spin–orbit coupling. It leaves out each atom's field on itself, taking an atom to be all the points that lie nearest to it.", "In its projected form, r²SCAN sees the spin density only along the direction that is being tested, so a tilt of the spins away from that direction has no exchange field. Symmetry lets the spins cant when they lie along some of these directions. The projected form leaves out the energy of that canting, which can exceed the whole anisotropy, and reverse its sign.", "The finest k-mesh has 1,728 points. The directions' energies are summed on it by tetrahedra, which have no smearing but converge more slowly with the k-mesh. The density, the spin and orbital moments and the elements' shares have a Gaussian smearing of 0.1 eV. The PAW data and the cutoff, of 561 eV, are the defaults of the DFT code.", "The remaining notes are on the crystal's structure and ground state.", "The crystal lies 12 meV per atom above another structure of this formula, one built by analogy with a form of FeCoP, in space group Pnma.", "In its magnetic order, a distortion strains the crystal by up to 0.4% and shifts atoms by up to 0.02 Å, which is averaged out in the structure that is given."]}, "run_times": {"this_property": ["r²SCAN single point (18 atoms, 216 k-points, spin-polarised): 54 s on 8 vCPUs (Intel Xeon).", "NumPy and SciPy, dipolar sum over the spin density: 10 s on 8 vCPUs (Intel Xeon).", "r²SCAN single point with force-theorem magnetic anisotropy, continued from the converged state (18 atoms, 216 k-points, 1,728-point k-mesh for the non-self-consistent bands, spin-polarised): 18 min on 8 vCPUs (Intel Xeon).", "Together these used 2.6 vCPU-hours."]}}